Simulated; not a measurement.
{"formula": "MgNiI4", "space_group": "P2/m", "property": "effective masses", "method": {"name": "r²SCAN+U+rVV10 without spin–orbit coupling or phonons, as the bare bands' conductivity masses, averaged over each edge's carriers at 300 K", "program": "The DFT code and BoltzTraP2 26.3.1"}, "notes": ["The layers lie in the ab plane.", "A carrier's mass is the harmonic mean over directions.", "The distance to the next band is the least at one k-point, among the states within 0.1 eV of the edge.", "Spin–orbit coupling on its heavy atoms can change the masses markedly.", "The moments are held in their order, which a real crystal may have lost at 300 K. Another order, even of nearly the same energy, can halve or double a heavy mass.", "These masses can depend strongly on the U, and with the same U two codes differed by a quarter in one of our tests. Real carriers in such a crystal may hop as small polarons, which are left out.", "The remaining notes are on the crystal's structure and ground state.", "In our tests on five chlorides and bromides, the gap in r²SCAN with a U was up to 1.5 eV too narrow.", "With spin–orbit coupling a gap in r²SCAN+U+rVV10 is usually too narrow, so it needn't be nearer the real one than the gap without.", "r²SCAN+U+rVV10 can choose the wrong magnetic order, or give one to a crystal that really has none."], "caution": "Some of these results are doubtful; see the notes after them.", "values": {"electron_mass_mₑ": 4.7, "electron_masses_by_direction_mₑ": {"along b": 1.8, "at 15° from [10−1]": 24, "at 13° from [101]": 32}, "electron_mass_within_layers_mₑ": 3.3, "electron_density_of_states_mass_mₑ": 11, "effective_density_of_conduction_states_at_300_K_per_cm3": 9.5e+20, "distance_to_the_next_conduction_band_of_its_spin_eV": 0.01, "hole_mass_mₑ": 0.91, "hole_masses_by_direction_mₑ": {"along b": 0.36, "along [101]": 3.1, "along [10−1]": 4.2}, "hole_mass_within_layers_mₑ": 0.66, "hole_density_of_states_mass_mₑ": 1.4, "effective_density_of_valence_states_at_300_K_per_cm3": 4.2e+19, "distance_to_the_next_valence_band_of_its_spin_eV": 0.04}, "structure": {"cell": {"a": 7.035, "b": 4.042, "c": 6.772, "beta": 89.88}, "sites": [["Mg", "1a", 0, 0, 0], ["Ni", "1e", 0.5, 0.5, 0], ["I", "2m", 0.344, 0, 0.768], ["I", "2n", 0.1768, 0.5, 0.2437]], "relaxed_in": "r²SCAN+U+rVV10 (U = 2.4 eV on Ni)", "starting_structure": "a calculated one from the Alexandria database"}, "ground_state": {"method": "r²SCAN+U+rVV10", "program": "dft", "energy_above_hull_meV_per_atom": 15, "magnetic_order": "antiferromagnetic"}, "notes_on_the_results": {"notes": ["The magnetic cell is twice as large as the crystal's primitive cell. That folds the bands, so the next band can be the same one, brought from another wavevector."], "on_the_method": {"known_error": "We have no test on magnets or on bands as narrow as its electrons', whose masses depend strongly on the functional and the U, and whose real carriers often hop as small polarons."}}, "run_times": {"this_property": ["r²SCAN+U+rVV10 single point with band energies, 7 runs (12 atoms, 96 k-points, spin-polarised): from 18 s (bands at 1 k-point) to 76 s (bands at 320 k-points) on 16 vCPUs, summing to 6.0 min.", "BoltzTraP2, band interpolation and Boltzmann transport (12 atoms, 18 bands, 759 irreducible k-points): 23 s on 4 vCPUs (AMD EPYC).", "Together these used 98 vCPU-minutes."]}}